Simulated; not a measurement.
{"film": "amorphous InGaZnO₄ of low density (4.75 g/cm³)", "defect": "an oxygen vacancy", "method": "Plane-wave PAW DFT in VASP 6.6.1, with the potentials In_d, Ga_d_GW, Zn, O and H, at 450 eV, in a periodic amorphous cell of about 72 metal atoms, made self-consistent at the one k-point (¼, ¼, ¼). Each run begins with a rough one in PBEsol, which in a charged cell gives a BRMIX warning, as it starts from neutral atoms. Every run is a single point at a structure that r²SCAN relaxed in our DFT code, in a cell that a learned potential had quenched. A defect's structure is a minimum from a search about one site. It needn't be the lowest there, nor its charge the stable one. The cell has one defect for about 100 O, and a uniform background cancels any charge. Its O are matched to the perfect film's by the least movement, which also names any vacant site, and a distance from the defect is from the nearest of that site and its H. r²SCAN and LAK are meta-GGAs, and HSE06 is a screened hybrid. A hyperfine coupling, as ESR or ENDOR sees it, is between the cell's one unpaired electron and a nucleus, with the atoms at rest, scalar relativity and no spin–orbit coupling. It has an isotropic (Fermi contact) part and a dipolar one, and its principal values include both. The core's polarisation is included for O, and left out for the metals. The nuclear g-factors are 5.586 for ¹H, −0.758 for ¹⁷O, 1.231 for ¹¹⁵In, 1.344 for ⁶⁹Ga and 0.350 for ⁶⁷Zn, from PySCF's table. An atom's spin is that within its own sphere, so the atoms' spins add up to less than one, and H's small sphere holds only about 37% of a neutral H atom's. The spread is the share of the atoms over which the spin lies, by the participation ratio of their spins' sizes. The pattern's standard deviation is that in field of all the ESR lines together, resolved splittings included, from the couplings of all the cell's In, Ga and H, taken as those isotopes, over all directions, at a g of 2 and in a much greater field. It isn't one line's width, and where one nucleus gives most of it, ESR may see separate lines. In, Ga and Zn count as bonded to O within 2.65, 2.35 and 2.5 Å, and to H within 2.45, 2.2 and 2.25, and H to O within 1.3.", "film's_making": "The film is modelled by 8 cubic, periodic and stoichiometric cells of 168 atoms, with no surface and no hydrogen of their own. A learned potential cooled each from a melt, at 10 K/ps from 1,900 to 700 K, in a swollen box that it then released, which left it less dense, with wider voids. r²SCAN relaxed the cells to zero pressure, though a cube keeps a shear stress of about 1 GPa, and aged them: it put a vacancy (neutral, and +2) or a proton at each O, or a hydride beside each metal atom, relaxed, undid that and relaxed again, and kept any form that was over 0.04 eV lower with no O–O or metal–metal bond. A wider search can still find lower ones. A sputtered or ALD film isn't made so, and its structure may differ.", "known_errors": "Such a form is almost never the stable one, and many sites have none. Of about 2,100, 99% lay over the mean of the two neighbouring charges in HSE06, and a neutral H atom by 1.7 to 3.2 eV. In eight small radicals in r²SCAN, each element's largest principal values were on average within 3% of those of PySCF with all electrons. In another, whose spin lies in a p orbital of O, r²SCAN's isotropic part there was 50% too large, and HSE06's 4%. At a Zn with spin in its d shell, the core's term that is left out can exceed the isotropic coupling. In six defects' cells in r²SCAN, four k-points moved the largest isotropic coupling by at most 3%, though in three the gap closed, so a larger cell, which wasn't tried, might not hold the electron so. LAK's and HSE06's values are at r²SCAN's structure, and would differ at their own. No second code has repeated a film.", "lab_check": "Against the largest principal values at ten nuclei, of interstitial Zn in ZnSe, H in CaF₂, muonium in MgO and the radicals ZnH, GaO and InO, HSE06's median miss was 5%, with eight within 30%, which passes our bars of 15% and three quarters. r²SCAN's was 5%, and LAK's 6%. But the only Ga and In among them, in GaO and InO, were 46 and 68% too small in HSE06, 30 and 44% in r²SCAN, and 10 and 12% in LAK. We found no measured coupling of a vacancy, or in a film.", "series": "Hyperfine couplings: oxygen vacancies in amorphous InGaZnO₄ of low density (4.75 g/cm³)", "cell": {"name": "cell 5, site 103", "atoms_with_no_defect": "In24 Ga24 Zn24 O96", "side_Å": 13.77, "film's_density_g/cm³": 4.75}, "charge": "+1", "metals_about_the_vacant_site_in_the_perfect_film": "In3Ga", "atoms_within_4_Å_of_the_defect_or_described_below,_by_their_numbers_in_this_cell,_xyz_in_Å": "the vacant site: 0.00 0.00 0.00; In 8: -1.58 -0.03 1.23; In 21: -0.21 2.24 -0.62; O 80: 0.53 0.88 -2.12; In 0: -0.06 -1.17 -2.25; Ga 32: 2.47 -0.94 0.34; O 87: 1.86 -1.67 -1.48; O 151: 2.09 0.09 2.06; O 163: -0.83 1.76 2.40; O 165: 1.55 -2.56 0.97; O 140: -2.29 2.17 -0.35; O 90: -3.11 -0.66 -0.08; O 142: 3.08 0.69 -0.39; O 144: -1.67 -2.40 1.49; O 88: -1.25 -2.71 -1.45; O 159: 1.17 3.08 0.59; O 155: -2.06 -0.59 -2.79; Zn 52: 2.12 2.09 1.92; Zn 67: 2.65 1.01 -2.21; In 1: -3.29 0.78 -1.64; Zn 65: -0.14 -3.60 1.59; O 100: -2.52 -0.29 3.06; Ga 30: -1.96 3.13 2.90", "electrons": "one more than O²⁻, OH⁻, H⁻ and H₂ need", "energy_over_the_mean_of_the_two_neighbouring_charges'_forms_in_HSE06_in_dft,_which_is_positive_if_this_form_is_never_the_stable_one_eV": 0.3, "spin's_spread": {"r²SCAN": 0.044, "LAK": 0.043, "HSE06": 0.038}, "atom_with_the_most_spin_in_its_sphere": {"r²SCAN": "In 8", "LAK": "In 8", "HSE06": "In 8"}, "nuclei,_which_are_any_H_and_the_atoms_with_the_most_spin_or_contact_density": [{"nucleus": "¹¹⁵In of atom 8", "neighbours": "O at 2.08, 2.11, 2.27 and 2.39 Å; nearest metal Ga at 3.07 Å", "from_the_defect_Å": 2.01, "in_the_perfect_film": "O at 2.07, 2.09, 2.09, 2.25, 2.39 and 2.62 Å; nearest metal Ga at 3.07 Å", "moved_from_there_Å": 0.1, "spin_in_s,_p_and_d": {"r²SCAN": "0.120 0.071 0.004", "LAK": "0.129 0.077 0.001", "HSE06": "0.139 0.070 0.007"}, "isotropic_coupling_MHz": {"r²SCAN": 3719, "LAK": 3775, "HSE06": 3934}, "principal_values_MHz": {"r²SCAN": [3644, 3649, 3865], "LAK": [3697, 3698, 3932], "HSE06": [3855, 3856, 4090]}}, {"nucleus": "¹⁷O of atom 90", "neighbours_(and_how_many_O_each_metal_has)": "Ga at 1.87 Å (4 O), In at 2.11 Å (4 O), In at 2.13 Å (5 O)", "from_the_defect_Å": 3.18, "in_the_perfect_film": "Ga at 1.87 Å (4 O), In at 2.09 Å (6 O), In at 2.12 Å (5 O)", "moved_from_there_Å": 0.09, "spin_in_s,_p_and_d": {"r²SCAN": "0.004 0.064 0.000", "LAK": "0.004 0.063 0.000", "HSE06": "0.005 0.064 0.000"}, "isotropic_coupling_MHz": {"r²SCAN": -38.2, "LAK": -40.0, "HSE06": -39.2}, "principal_values_MHz": {"r²SCAN": [-25.5, -25.8, -63.3], "LAK": [-28.1, -28.6, -63.3], "HSE06": [-26.2, -26.5, -64.9]}}, {"nucleus": "¹⁷O of atom 163", "neighbours_(and_how_many_O_each_metal_has)": "Ga at 1.84 Å (4 O), In at 2.17 Å (5 O), In at 2.27 Å (4 O)", "from_the_defect_Å": 3.09, "in_the_perfect_film": "Ga at 1.83 Å (4 O), In at 2.15 Å (5 O), In at 2.25 Å (6 O)", "moved_from_there_Å": 0.06, "spin_in_s,_p_and_d": {"r²SCAN": "0.010 0.055 0.000", "LAK": "0.010 0.056 0.000", "HSE06": "0.010 0.054 0.000"}, "isotropic_coupling_MHz": {"r²SCAN": -88, "LAK": -90, "HSE06": -91}, "principal_values_MHz": {"r²SCAN": [-77, -78, -109], "LAK": [-80, -81, -110], "HSE06": [-80, -81, -113]}}, {"nucleus": "¹¹⁵In of atom 21", "neighbours": "O at 2.02, 2.09, 2.10 and 2.16 Å; nearest metal In at 3.23 Å", "from_the_defect_Å": 2.33, "in_the_perfect_film": "O at 2.04, 2.11, 2.16, 2.20 and 2.22 Å; nearest metal In at 3.26 Å", "moved_from_there_Å": 0.2, "spin_in_s,_p_and_d": {"r²SCAN": "0.018 0.013 0.007", "LAK": "0.016 0.013 0.007", "HSE06": "0.020 0.014 0.007"}, "isotropic_coupling_MHz": {"r²SCAN": 533, "LAK": 442, "HSE06": 542}, "principal_values_MHz": {"r²SCAN": [510, 513, 574], "LAK": [418, 422, 486], "HSE06": [518, 521, 587]}}, {"nucleus": "⁶⁹Ga of atom 30", "neighbours": "O at 1.82, 1.84, 1.88 and 1.89 Å; nearest metal In at 2.79 Å", "from_the_defect_Å": 4.7, "in_the_perfect_film": "O at 1.82, 1.83, 1.88 and 1.89 Å; nearest metal In at 2.78 Å", "moved_from_there_Å": 0.03, "spin_in_s,_p_and_d": {"r²SCAN": "0.004 0.003 0.001", "LAK": "0.004 0.003 0.001", "HSE06": "0.004 0.003 0.001"}, "isotropic_coupling_MHz": {"r²SCAN": 76.4, "LAK": 73.4, "HSE06": 69.8}, "principal_values_MHz": {"r²SCAN": [73.0, 73.8, 82.2], "LAK": [69.8, 70.6, 79.9], "HSE06": [66.4, 67.2, 75.7]}}, {"nucleus": "¹¹⁵In of atom 0", "neighbours": "O at 2.06, 2.11, 2.13, 2.13 and 2.15 Å; nearest metal Ga at 3.10 Å", "from_the_defect_Å": 2.54, "in_the_perfect_film": "O at 2.12, 2.12, 2.14, 2.15, 2.16 and 2.41 Å; nearest metal Ga at 3.12 Å", "moved_from_there_Å": 0.14, "spin_in_s,_p_and_d": {"r²SCAN": "0.002 0.000 0.001", "LAK": "0.001 0.000 0.001", "HSE06": "0.002 0.001 0.001"}, "isotropic_coupling_MHz": {"r²SCAN": 58.3, "LAK": 35.9, "HSE06": 62.8}, "principal_values_MHz": {"r²SCAN": [56.1, 56.6, 62.2], "LAK": [33.6, 34.5, 39.7], "HSE06": [60.2, 60.6, 67.5]}}], "ESR_pattern's_standard_deviation_mT": {"whole": {"r²SCAN": 385.9, "LAK": 390.3, "HSE06": 407.8}, "without_the_nucleus_that_adds_most": {"r²SCAN": 55.9, "LAK": 46.2, "HSE06": 56.6}}, "run_times": ["r²SCAN single point with spin, and hyperfine couplings, in VASP (167 atoms): 1,559 s on 16 vCPUs (Intel Xeon).", "LAK single point with spin, and hyperfine couplings, in VASP (167 atoms): 1,844 s on 16 vCPUs (AMD EPYC).", "HSE06 single point with spin, and hyperfine couplings, in VASP (167 atoms): 4,172 s on 32 vCPUs (Intel Xeon)."]}